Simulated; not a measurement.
{"step": "CNH2* → CNH* + H*", "face": "Cu(111)", "about": "Part of a network of reactions for the thermal atomic layer deposition of Cu on itself. The slab was cut from the crystal at rev-vdW-DF2's lattice (a = 3.608 Å), and is 6.2 Å thick, with its lowest 50% of atoms held. In rev-vdW-DF2's tests of this slab with Cl, CO and an adatom, a finer k-mesh than the energies' moved an energy of adsorption by up to 0.02 eV (1.4%), a wider cell (where the site was the same) by 0.03 eV (2.2%), and more held layers by 0.04 eV (3.0%), where the percentages are of those energies' mean size.", "method": "Plane-wave PAW DFT in our DFT code. rev-vdW-DF2 made the structures and vibrations, from starts that learned potentials proposed, and r²SCAN+rVV10, optB88-vdW and RPBE are single points on those structures. optB88-vdW is close kin to rev-vdW-DF2, so their agreement shows little, and RPBE has no dispersion, so it binds large fragments too weakly. A star marks what is adsorbed. Each fragment is alone in its cell on a clean face, where a film that grows is crowded and rough. Energies are electronic, with no zero-point energy unless they say so. The slab is Cu64, with its lowest 32 atoms held, in a cell of 0.90 nm² by 22.5 Å, with a dipole correction. Its k-mesh is 2×2 shifted for structures and 4×4 shifted for energies, which are extrapolated from a Gaussian smearing of 0.2 eV. Each energy had a search for lower electronic states. rev-vdW-DF2's also tested for a magnet, and the other methods have spin only where it found one. Wavenumbers are with the slab held still, so by the reduced mass the stretch of a bond to one of its atoms is too low, by up to about half where that atom is much the lighter. Reactants and products are each at their lowest found, and apart, from runs that aren't among those timed here. Atoms count as bonded within 1.22 times the sum of their covalent radii plus 0.1 Å, and hollows of different stacking aren't told apart.", "search": "The learned potential PET-MAD began 18 scans and 40 guesses with the bonds half made, and refined the lowest, which it also tried at 24 other places. Another learned potential climbed from 32 copies of the lowest tops. DFT tried 2 of the lowest paths, and a lower one may exist. Moves between sites and conformers are taken to be faster than the step. One calculator jumped between all these structures, which is the likely cause of any warning on its trajectory's energy.", "known_errors": ["Against 15 barriers of small molecules on Ru, Rh, Ir and NiAl, derived from measurements (three are those of functionals that match molecular beams, one of them RPBE), the mean absolute error was 0.41 eV (46% of the mean size) in rev-vdW-DF2, 0.50 (55%) in r²SCAN+rVV10, 0.35 (39%) in optB88-vdW and 0.16 (18%) in RPBE. On average rev-vdW-DF2 put the 7 from the gas 0.56 eV (77%) too low, the 5 splittings on the surface 0.29 eV (31%) too low and the 3 recombinations 0.28 eV (22%) too high. In rev-vdW-DF2, 29 differences between them of over 0.2 eV (0.87 on average) were 58% off, and 86% had the right sign. So rev-vdW-DF2 missed our pass mark (0.2 eV and 25%, with differences under 50% off and 85% right in sign). RPBE met it. Trends between faces are barely tested. No measured case had a halogen, a precursor or a large ligand, or was on Mo or a silicide.", "A random 162 steps were searched again on PET-MAD alone, about three times as hard and from another seed. In rev-vdW-DF2 its top was over 0.1 eV lower (about 14% of a typical barrier) in 24, and that much higher in 11. Only 10 of the lower ones were converged saddles that lead to the products, and those were at most 0.5 eV lower.", "As a test of the program alone, VASP made r²SCAN+rVV10 single points on the same structures for 1099 steps of smaller fragments without spin. Its barriers differed from our DFT code's by a mean 0.004 eV (0.6% of their mean size), and by at most 0.03."], "outcome": "The top is a saddle that was converged on DFT's forces, with a negative curvature along its mode. DFT relaxations from its two sides gave the structures before and after it. Those could stop at 0.05 eV/Å, so either may be a shelf and no true minimum.", "top_above_the_reactants_eV": {"rev-vdW-DF2": 1.5, "r²SCAN+rVV10": 1.49, "optB88-vdW": 1.53, "RPBE": 1.63, "range": "0.14 eV, 9% of their mean size (0.04 eV without RPBE)"}, "reaction_energy_eV": {"rev-vdW-DF2": 0.1, "r²SCAN+rVV10": 0.02, "optB88-vdW": 0.09, "RPBE": 0.1, "range": "0.08 eV, of values near zero (0.08 eV without RPBE)", "signs": "too near zero to tell"}, "rates": {"about": "By transition-state theory, at kT/h over the highest in free energy of the top and the two sides, with no tunnelling, diffusion or count of equivalent paths. Where two fragments meet, a constant is per site, and is to be multiplied by both coverages. The adsorbate's atoms vibrate harmonically on a rigid slab, with imaginary modes and those under 50 cm⁻¹ raised to that, which understates the entropy of what is loosely bound.", "°C": [200, 300, 400], "forward": {"rev-vdW-DF2_zero_point_change_to_the_top_eV": -0.23, "rev-vdW-DF2_prefactor_over_the_top_at_300_°C_per_s": "6.3e+12", "log10_rate_constant_per_s": {"rev-vdW-DF2": [-0.8, 1.6, 3.4], "r²SCAN+rVV10": [-0.7, 1.7, 3.4], "optB88-vdW": [-1.1, 1.3, 3.1], "RPBE": [-2.2, 0.5, 2.4], "range": [1.5, 1.2, 1.0], "range_without_RPBE": [0.4, 0.4, 0.3]}}, "backward": {"rev-vdW-DF2_zero_point_change_to_the_top_eV": -0.02, "rev-vdW-DF2_prefactor_over_the_top_at_300_°C_per_s": "1.5e+12", "log10_rate_constant_per_s": {"rev-vdW-DF2": [-2.5, 0.1, 1.9], "r²SCAN+rVV10": [-3.3, -0.6, 1.3], "optB88-vdW": [-2.9, -0.3, 1.6], "RPBE": [-3.9, -1.1, 0.9], "range": [1.4, 1.2, 1.0], "range_without_RPBE": [0.8, 0.7, 0.6]}}}, "in_rev-vdW-DF2": {"apart": {"CNH2*": "C to 3 Cu", "CNH*": "C to 3 Cu", "H*": "H to 3 Cu"}, "along_the_path": {"before": {"eV_against_the_top_on_the_structures_mesh": -1.45, "parting_N2–H3_Å": 1.02, "bonded": "C to 3 Cu"}, "top": {"eV_against_the_top_on_the_structures_mesh": 0.0, "parting_N2–H3_Å": 1.45, "bonded": "C to 3 Cu; N to 1 Cu"}, "after": {"eV_against_the_top_on_the_structures_mesh": -1.34, "parting_N2–H3_Å": 3.31, "bonded": "C to 3 Cu; H to 3 Cu"}}, "at_the_top": {"bonds_to_the_slab_Å": {"C1–Cu(s)": [1.95, 1.96, 2.12], "N2–Cu(s)": [2.29]}, "own_bonds_Å": {"C1–N2": 1.29, "N2–H4": 1.03}, "bader_charge_e": -0.45, "bader_charges_e": {"C1": 0.21, "N2": -1.12, "H3": 0.06, "H4": 0.4}, "work_function_eV": {"clean": 5.02, "with_it": 4.61}, "d_band_centre_of_the_bonded_atoms_when_clean_eV": -2.44, "largest_move_of_a_slab_atom_Å": 0.19, "wavenumbers_cm-1": "1444i 143 188 287 302 371 505 657 1003 1072 1414 3318", "structure_Å": "C1 0.00 0.00 1.36; N2 1.02 0.27 2.10; H3 2.29 0.21 1.39; H4 1.01 1.07 2.74; Cu(s) 1.28 0.85 -0.10; Cu(s) -0.07 -1.46 0.05; Cu(s) -1.35 0.78 0.19"}}, "run_times": ["a search for a fragment's poses with the learned potential PET-MAD (68 atoms): 124 s on 16 vCPUs (Intel Xeon).", "a search for a step's saddles with the learned potential PET-MAD (68 atoms): 621 s on 16 vCPUs (Intel Xeon).", "rev-vdW-DF2 search for a saddle and its ends in our DFT code, with the learned potential PET-MAD choosing the steps (68 atoms): 551 s on 16 vCPUs (AMD EPYC).", "rev-vdW-DF2 relaxation of a slab in our DFT code (64 atoms): 33 s on 16 vCPUs (AMD EPYC).", "rev-vdW-DF2 single point on a slab in our DFT code, with a search for lower electronic states, 3 runs (64 to 68 atoms): 61 to 349 s each on 16 vCPUs (AMD EPYC, Intel Xeon).", "r²SCAN+rVV10 single point on a slab in our DFT code, with a search for lower electronic states, 2 runs (64 to 68 atoms): 156 to 469 s each on 16 vCPUs (AMD EPYC, Intel Xeon).", "optB88-vdW single point on a slab in our DFT code, with a search for lower electronic states, 2 runs (64 to 68 atoms): 51 to 69 s each on 16 vCPUs (AMD EPYC, Intel Xeon).", "RPBE single point on a slab in our DFT code, with a search for lower electronic states, 2 runs (64 to 68 atoms): 42 to 156 s each on 16 vCPUs (AMD EPYC, Intel Xeon).", "searches for saddles and their ends with a learned potential, and not DFT (68 atoms): 15 s on one shared H100.", "rev-vdW-DF2 force constants of an adsorbate by finite differences in our DFT code (68 atoms): 278 s on 16 vCPUs (AMD EPYC)."]}